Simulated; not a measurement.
{"material": "A free film of hexagonal (P-3m1) La2O3 with (01-11) faces, 6 layers of cations thick, in a 2×1 cell, at its crystal's own lattice, with 2 × (O added as a peroxide) on each face of the cell", "series": ["A free film of hexagonal (P-3m1) La2O3 with (01-11) faces, 6 layers of cations thick, in a 2×1 cell, at its crystal's own lattice, with both faces ended alike. What changes is the ending."], "method": "Plane-wave PAW DFT in VASP 6.6.1, with static nuclei and a 600 eV cutoff, on a neutral periodic film of La24O40 with 14 Å of vacuum and a dipole correction. It was cut from the crystal's r²SCAN+rVV10 structure (indexed on a cell of 3.927, 3.927 and 6.079 Å at 90.0°, 90.0° and 120.0°), with a face of 7.855 × 7.237 Å at 74.3°. Energies are on a 1×2 k-mesh that is shifted off Γ. Levels are on a 2×2 one with Γ, which can miss a band's edge, and so are HSE06's energies, as differences from r²SCAN+rVV10's. One-shot HSE06 is HSE06's energy and levels on r²SCAN+rVV10's orbitals, without self-consistency. There is no vibrational energy, substrate or electrode. The learned potential PET-MAD, with an electrostatic term of ours, relaxed 399 arrangements of a face on 1 cut of the crystal, with the inside held, and then 34 whole films. It also relaxed 2 starts made from the forms that like films take at another thickness or strain, in a smaller cell or in a like compound. With steps from PET-MAD, r²SCAN+rVV10 relaxed 3 structures, and this is the lowest that keeps the phase. The others ended +0.02 and +0.05 eV from it. No larger cell was searched, and no other phase unless this film or a like one fell into it. Its cations were cut only as they can be in the face's smallest cell. Every atom was free, with no symmetry. The other functionals' values are single points on that structure and on its crystal's. By our own marks, a film keeps its phase if at most a twentieth of its middle layers' bonds break, as few are new, and as vectors they lie within 0.35 Å of the crystal's on average. A bond that moves by over 1.2 Å counts as broken.", "known_errors": ["We have no measured energy for this sort of ending.", "The crystals' ionisation energies in HSE06, one-shot or self-consistent, against 9 from photoemission on oxides and GaN: 7% off on average (our mark is 10%), and 3 are too large in size; the changes between them are 71% off (mark 50%), and 24 of 27 go the right way. This missed our marks.", "A search with twice the effort, from another seed, found a lower form, by over 0.02 J/m², in 3 of 34 films with an ending or moved ions that keep their phase. The largest gain was 0.09 J/m², or 8% of their mean surface energy.", "The records give the forms so found, but a film with no such start may have missed as much.", "In PBEsol, Quantum ESPRESSO's energies for each area differ from VASP's by 1.1% on average, in 82 of our bare films.", "On average over the 28 of our bare La2O3 films that had both, one-shot HSE06 differs from self-consistent HSE06 by 0.1% in the energy for each area, +0.13 eV (+2.4%) in the ionisation energy and +0.15 eV (+3.5%) in the gap."], "thickness_at_the_crystal's_density_nm": 1.78, "r²SCAN+rVV10_phase": "Of the 96 bonds that its middle has as cut, it has broken 0, and it has made 0 new. As vectors they lie 0.04 Å from the crystal's. The coordination there is 6.0. So it keeps its phase.", "energies": {"about": "The film's energy over that of its crystal and the gases, for the area of its two faces, so it's their mean. The cell takes up 2 O2, as free molecules at 0 K.", "surface_energy_J_per_m2": {"r²SCAN+rVV10": 0.68, "r²SCAN": 0.545, "PBEsol": 0.462, "LDA": 0.441, "one-shot HSE06": 0.51, "spread_as_percent_of_the_main_value": 35}, "the_compound's_usual_phase": "hexagonal (P-3m1)", "the_film's_energy_over_that_phase's_crystal_and_the_gases_meV_per_cation": {"r²SCAN+rVV10": 193.5, "r²SCAN": 155.1, "PBEsol": 131.4, "LDA": 125.4, "one-shot HSE06": 145.1}, "coverage": "3.66 × (O added as a peroxide) per nm²", "energy_of_the_change_from_the_bare_film_eV": {"for": "each (O added as a peroxide)", "r²SCAN+rVV10": -0.431, "r²SCAN": -0.353, "PBEsol": -0.442, "LDA": -0.708, "one-shot HSE06": -0.28, "methods_agree_on_the_sign": "yes"}}, "r²SCAN+rVV10_stress": {"about": "The film's stress beyond its crystal's, as the mean of its two faces. It's positive where a face would shrink, and x is along the cell's first axis.", "surface_stress_N_per_m": {"xx": 1.32, "yy": 0.62, "xy": 0.0}}, "levels_eV": {"the_top's_vacuum_over_the_bottom's": {"r²SCAN+rVV10": 0.0, "r²SCAN": 0.0, "PBEsol": 0.0, "LDA": 0.0}, "about_the_edges": "Against the vacuum beside each face. The film's own edges are its last filled and first empty levels, wherever in the film they lie. The crystal's edges are those of the bulk, placed by the mean potential at the middle layers' cations, so they leave out surface states and confinement.", "the_film's_own_edges": {"r²SCAN+rVV10": {"top": {"ionisation_energy": 5.84, "electron_affinity": 1.9}, "bottom": {"ionisation_energy": 5.84, "electron_affinity": 1.9}, "gap": 3.94}, "one-shot HSE06": {"top": {"ionisation_energy": 6.64, "electron_affinity": 1.36}, "bottom": {"ionisation_energy": 6.64, "electron_affinity": 1.36}, "gap": 5.28}}, "the_crystal's_edges": {"r²SCAN+rVV10": {"top": {"ionisation_energy": 6.19, "electron_affinity": 1.94}, "bottom": {"ionisation_energy": 6.2, "electron_affinity": 1.94}, "gap": 4.25}, "one-shot HSE06": {"top": {"ionisation_energy": 6.91, "electron_affinity": 1.41}, "bottom": {"ionisation_energy": 6.91, "electron_affinity": 1.42}, "gap": 5.5}}, "change_in_the_crystal's_ionisation_energy_from_the_bare_film_as_the_faces'_mean": {"r²SCAN+rVV10": 0.93, "one-shot HSE06": 0.94, "methods_agree_on_the_sign": "yes"}, "a_triplet's_energy_over_this_state_in_r²SCAN+rVV10": "about 4.4. "}, "r²SCAN+rVV10_structure": {"about": "Coordinations are Hoppe's effective ones, with their weighted bond lengths. An anion's charge is Bader's, with its hydrogens'. A face's anions are those down to 1.2 Å under its outer layer of cations.", "space_group_within_0.05_A": "C2", "its_cut_leaves_two_like_faces": true, "the_crystal": {"coordination": 6.0, "bond_A": 2.45, "bader_charge_e": 2.08, "anions": ["4 O on 4 cations at 2.38 Å, -1.36 e", "2 O on 6 cations at 2.71 Å, -1.43 e"]}, "layers_of_cations_from_the_top": {"coordination": [5.6, 6.1, 6.0, 6.0, 6.1, 5.6], "bond_A": [2.425, 2.446, 2.452, 2.452, 2.446, 2.425], "bader_charge_e": [2.1, 2.08, 2.08, 2.08, 2.08, 2.1]}, "spacings_between_them_A": [3.037, 2.984, 2.96, 2.984, 3.038], "their_changes_from_the_crystal's_percent": [2.3, 0.5, -0.3, 0.5, 2.3], "each_face's_anions_and_any_foreign_ones_inside": {"top": ["2 O on 3 cations at 2.31 Å, -1.35 e", "2 O on 4 cations at 2.37 Å, -1.36 e", "2 O of a peroxide on 2 cations at 2.54 Å, -0.70 e", "2 O of a peroxide on 5 cations at 2.71 Å, -0.82 e"], "bottom": ["2 O on 3 cations at 2.31 Å, -1.34 e", "2 O on 4 cations at 2.37 Å, -1.36 e", "2 O of a peroxide on 2 cations at 2.54 Å, -0.70 e", "2 O of a peroxide on 5 cations at 2.72 Å, -0.82 e"]}, "cell_A": [[7.855, 0.0, 0.0], [1.964, 6.965, 0.0], [0.0, 0.0, 31.0]], "fractional_positions": {"O": "0.0250 0.5854 0.7742; 0.5250 0.5854 0.7742; 0.9917 0.0523 0.7676; 0.4917 0.0523 0.7676; 0.0984 0.6226 0.7320; 0.5985 0.6226 0.7320; 0.2034 0.1974 0.7100; 0.7034 0.1974 0.7100; 0.2932 0.8165 0.6753; 0.7932 0.8165 0.6753; 0.4057 0.3846 0.6453; 0.9057 0.3846 0.6452; 0.5087 0.9585 0.6136; 0.0087 0.9585 0.6135; 0.6061 0.5732 0.5779; 0.1061 0.5732 0.5779; 0.7120 0.1477 0.5470; 0.2120 0.1476 0.5470; 0.8199 0.7173 0.5181; 0.3199 0.7173 0.5181; 0.9147 0.3382 0.4819; 0.4147 0.3382 0.4819; 0.0220 0.9079 0.4530; 0.5221 0.9078 0.4530; 0.1288 0.4823 0.4221; 0.6289 0.4822 0.4221; 0.2243 0.0971 0.3865; 0.7243 0.0970 0.3865; 0.3342 0.6709 0.3548; 0.8343 0.6710 0.3547; 0.4377 0.2390 0.3247; 0.9377 0.2391 0.3247; 0.0384 0.8581 0.2900; 0.5382 0.8581 0.2900; 0.1461 0.4329 0.2680; 0.6460 0.4329 0.2680; 0.7541 0.0032 0.2324; 0.2541 0.0032 0.2323; 0.0540 0.4701 0.2258; 0.5540 0.4700 0.2258", "La": "0.2834 0.8921 0.7506; 0.7834 0.8921 0.7506; 0.9194 0.3449 0.7334; 0.4194 0.3449 0.7334; 0.5843 0.6531 0.6514; 0.0843 0.6531 0.6514; 0.2187 0.1197 0.6366; 0.7187 0.1197 0.6366; 0.8968 0.4105 0.5561; 0.3968 0.4105 0.5561; 0.5292 0.8801 0.5394; 0.0293 0.8801 0.5394; 0.2054 0.1754 0.4606; 0.7054 0.1754 0.4606; 0.8382 0.6450 0.4439; 0.3382 0.6449 0.4439; 0.5149 0.9358 0.3634; 0.0149 0.9358 0.3634; 0.1471 0.4025 0.3486; 0.6471 0.4024 0.3486; 0.8281 0.7106 0.2666; 0.3281 0.7106 0.2666; 0.4657 0.1634 0.2494; 0.9657 0.1634 0.2494"}}, "run_times": ["a crystal's r²SCAN+rVV10 relaxation in VASP, with steps from PET-MAD (5 atoms): 461 s on 8 vCPUs (AMD EPYC).", "a search of the faces with the learned potential PET-MAD, 5 runs (30 to 64 atoms): 106 to 374 s each on 16 vCPUs (AMD EPYC).", "a film's r²SCAN+rVV10 relaxation in VASP, with steps from PET-MAD, 5 runs (30 to 64 atoms): 1,493 to 3,403 s each on 16 vCPUs (AMD EPYC, Intel Xeon).", "relaxations with the learned potential PET-MAD, 2 runs (64 atoms): 32 to 39 s each on 8 vCPUs (Intel Xeon).", "a film's single points in VASP, in r²SCAN+rVV10, r²SCAN, PBEsol and the LDA, with Bader's charges by critic2, 2 runs (30 to 64 atoms): 619 to 2,541 s each on 16 vCPUs (Intel Xeon).", "a film's r²SCAN+rVV10 single point in VASP, as a triplet (64 atoms): 3,454 s on 16 vCPUs (AMD EPYC).", "a film's one-shot HSE06 single point in VASP, after one in r²SCAN+rVV10 (64 atoms): 2,251 s on 32 vCPUs (AMD EPYC).", "a crystal's single points in VASP, in r²SCAN+rVV10, r²SCAN, PBEsol and the LDA, with Bader's charges by critic2, 3 runs (5 to 10 atoms): 144 to 205 s each on 8 vCPUs (AMD EPYC, Intel Xeon).", "a crystal's one-shot HSE06 single point in VASP, after one in r²SCAN+rVV10, 3 runs (5 to 10 atoms): 117 to 277 s each on 8 vCPUs (AMD EPYC).", "a film's one-shot HSE06 single point in VASP, after one in r²SCAN+rVV10 (30 atoms): 943 s on 16 vCPUs (AMD EPYC).", "a film's HSE06 single point in VASP, after one in r²SCAN+rVV10 (30 atoms): 4,496 s on 32 vCPUs (AMD EPYC).", "a crystal's HSE06 single point in VASP, after one in r²SCAN+rVV10 (5 atoms): 1,237 s on 16 vCPUs (AMD EPYC).", "a molecule's r²SCAN+rVV10 relaxation in VASP, with steps from PET-MAD, and its single points in the other functionals (2 atoms): 832 s on 16 vCPUs (AMD EPYC)."]}